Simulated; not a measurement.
{"formula": "SnO2", "space_group": "P4_2/mnm", "property": "the optical frequencies, with the atoms that move in each", "method": {"name": "lattice dynamics at Γ, starting from the crystal as relaxed in vdW-DF2", "program": "VASP 6.6.1", "run_in": "vdW-DF2", "as_run": ["VASP calculated the vibrations at Γ from displacements in vdW-DF2, for the relaxed crystal."], "in_general": "The harmonic frequencies at the zone centre of the primitive cell are calculated in the ground state's own method and magnetic order, for a metal or an insulator. They leave out the longitudinal shift, anharmonicity and the rest of the zone, so they can't show that a crystal is stable. Against 15 or more crystals' measurements, r²SCAN's and HSE06's highest frequency was typically 2 or 3% off, more if soft. Our DFT code gives the force constants, or VASP the forces on displaced atoms, from which our own scripts take them. The scripts impose the crystal's symmetry and the acoustic sum rule, and find the modes."}, "notes": ["VASP calculated the vibrations at Γ from displacements in vdW-DF2, for the relaxed crystal."], "values": {"lowest_optical_vibration_at_Γ_in_cm⁻¹": 103, "highest_vibration_at_Γ_without_the_longitudinal_shift_in_cm⁻¹": 673}, "structure": {"cell": {"a": 4.897, "c": 3.298}, "sites": [["Sn", "2a", 0, 0, 0], ["O", "4f", 0.3066, 0.3066, 0]], "relaxed_in": "vdW-DF2", "starting_structure": "a measured one from the Crystallography Open Database"}, "notes_on_the_results": {"notes": ["Optical vibrations at Γ in cm⁻¹, each with the element that has the largest share of its kinetic energy: 103 (100% O), 137 (93% Sn), 213 (×2, 78% O), 251 (×2, 92% Sn), 333 (100% O), 406 (79% O), 420 (×2, 100% O), 503 (93% O), 521 (×2, 92% O), 563 (100% O), 673 (100% O). In a polar crystal these are the transverse frequencies.", "Each element's frequency in cm⁻¹, if one of its atoms moved in every primitive cell, all in step, with the other atoms held, as a root mean square over sites and directions: Sn 203 and O 428. That leaves out the forces between an atom and its own copies, the nearest 3.3 Å away, so an atom that moved alone could be far faster. The root mean square of all the frequencies at Γ, with the three acoustic ones as zero, is 368 cm⁻¹."]}, "run_times": {"this_calculation": ["VASP, vdW-DF2 forces in one displaced cell for Γ phonons, 5 runs (6 atoms, 448 k-points): 64 s to 2.5 min each on 16 vCPUs, summing to 7.8 min."]}}